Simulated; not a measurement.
{"formula": "Cr3N2", "space_group": "R-3c", "property": "magnetocrystalline anisotropy and orbital moments", "method": {"name": "r²SCAN with spin–orbit coupling, in the projected form, by second variation, summed by tetrahedra, without the spins' canting", "program": "dft", "known_error": "On 20 ferromagnetic metals in our tests, given their measured structures and orders, it had the measured easy direction for 16 and the anisotropy constant within a factor of two for 10, but another order can reverse its sign. r²SCAN has no unique form for spins that can tilt. On 60 random magnets with small cells, in the DFT code but with smearing, older PAW data and coarser k-meshes, the spin–orbit part in its multicollinear form, which we trust less, differed from the projected form's by a median of 21%, and had the other sign for 6."}, "notes": ["The anisotropy field is 2K/M, the magnetic hardness is √(K/μ₀M²), and the bound on the energy product is for a coercivity as large as that field.", "The anisotropy is for 0 K, and includes the dipolar energy. We haven't tested the orbital moments against measurements.", "The remaining notes are on the crystal's structure and ground state.", "r²SCAN can give a metal moments that are too large, or that the real one lacks, and can choose the wrong order.", "r²SCAN puts the magnetic metals Cr, Fe and Co too low in energy beside many of their compounds, so this crystal's energy above the hull may be too high."], "caution": "The crystal's structure or ground state is in some doubt; see the notes after the results.", "values": {"anisotropy_constant_MJ_per_m3": 0.15, "anisotropy_energy_meV_per_magnetic_atom": 0.015, "easy_axis": "[110]", "hard_axis": "[0.39 −0.39 1]", "direction_is_clear_of_the_k_point_error": true, "anisotropy_field_T": 0.72, "magnetic_hardness_parameter": 0.84, "bound_on_the_energy_product_kJ_per_m3": 51, "spin_magnetisation_T": 0.51, "orbital_moments_μB": {"spins along [110]": {"Cr": -0.016}, "spins along [−1 1 0.13]": {"Cr": -0.015}}}, "structure": {"cell": {"a": 4.866, "c": 14.393}, "sites": [["Cr", "18e", 0.3239, 0, 0.25], ["N", "12c", 0, 0, 0.1588]], "relaxed_in": "r²SCAN", "starting_structure": "a calculated one from the Alexandria database"}, "ground_state": {"method": "r²SCAN", "program": "dft", "energy_above_hull_meV_per_atom": 233, "magnetic_order": "ferrimagnetic", "kind_of_order_is_decided_in_this_method": false}, "notes_on_the_results": {"notes": ["In the calculated order, spins are opposed in 2/3 of the Cr–Cr pairs at 2.73 Å and in 2/3 at 2.85 Å. The real crystal's pattern can be another.", "Spin–orbit coupling is added to the collinear state by second variation. In r²SCAN the spin moments within atomic spheres are Cr 2.01 and −2.08; N −0.07 μB.", "The easiest direction is [110]. Spins along [−1 1 0.13] cost 0.0149 meV per magnetic atom more, and along [0.39 −0.39 1], the hardest, 0.0616. The barrier between the first two is K = 0.146 MJ/m³, to within about 0.004 from the k-points and how they are summed. The order has less symmetry than the crystal, and these directions are for one of its domains.", "In meV per magnetic atom, the energy along [−1 1 0.13] less that along [110] is made of +0.0358 from spin–orbit coupling in second variation with smearing, −0.0006 from removing the smearing and −0.0202 from the dipolar fields between the atoms (without a sample's shape). Half the change in each element's spin–orbit energy is Cr +0.0358, N +0.0000. That splits what two elements cause together equally between them, and would add up to the first part if second order were exact.", "Orbital moments are means over a site's atoms, projected on orthogonalised (Löwdin) atomic orbitals, in second variation, and positive where parallel to the atom's spin.", "The dipolar part is summed over the spin density of the run without spin–orbit coupling. It leaves out each atom's field on itself, taking an atom to be all the points that lie nearest to it. With touching spheres as the atoms, it would be −0.0195 meV per magnetic atom, in place of −0.0202.", "In its projected form, r²SCAN sees the spin density only along the direction that is being tested, so a tilt of the spins away from that direction has no exchange field. Symmetry lets the spins cant when they lie along some of these directions. The projected form leaves out the energy of that canting, which can exceed the whole anisotropy, and reverse its sign.", "The finest k-mesh has 3,200 points. The directions' energies are summed on it by tetrahedra, which have no smearing but converge more slowly with the k-mesh. The density, the spin and orbital moments and the elements' shares have a Gaussian smearing of 0.1 eV. The PAW data and the cutoff, of 561 eV, are the defaults of the DFT code.", "The remaining notes are on the crystal's structure and ground state.", "Another structure of this formula, one from the Materials Project in space group I4/mmm, lies 149 meV per atom below the crystal.", "The magnetic order is undecided, since the lowest states are too close to rank with confidence.", "A non-collinear magnetic order, of which none was calculated, is likely to be lower.", "In its magnetic order, a distortion strains the crystal by up to 1.7% and shifts atoms by up to 0.04 Å, which is averaged out in the structure that is given."]}, "run_times": {"this_property": ["r²SCAN single point (10 atoms, 400 k-points, spin-polarised): 30 s on 4 vCPUs (Intel Xeon).", "NumPy and SciPy, dipolar sum over the spin density: 4 s on 4 vCPUs (Intel Xeon).", "r²SCAN single point with force-theorem magnetic anisotropy, continued from the converged state (10 atoms, 400 k-points, 3,200-point k-mesh for the non-self-consistent bands, spin-polarised): 4.5 min on 4 vCPUs (Intel Xeon).", "Together these used 20 vCPU-minutes."]}}